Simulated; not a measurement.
{"title": "Selective deposition: binding and first reactions of AlHMe₂ [hydridodimethylaluminium] on bare Cu(111)", "notation": "A star marks what is bound to the surface. Me is methyl.", "series": [{"series": "Selective deposition: AlHMe₂ [hydridodimethylaluminium] on each surface", "what_changes": "the surface"}, {"series": "Selective deposition: each precursor on bare Cu(111)", "what_changes": "the precursor"}], "method": {"slab": "The slab was cut from the bulk crystal, with 4 atomic layers. The lowest 2 are held at the bulk's places. For this record DFT relaxed all but the 32 held atoms of the slab's 64 (Cu₆₄), in a periodic cell of 10.07 by 10.07 Å at 120° (0.88 nm²) that is 25 Å high.", "dft": "Plane-wave PAW DFT, with a cutoff of 510 eV (around which the plane waves fade out), a 4×4 mesh of k-points shifted from Γ by 0.5 and 0.5 of a step, Gaussian smearing of 0.2 eV and a dipole correction. Each gas is one molecule in a box, at the same cutoff. Structures were converged on r²SCAN+rVV10's own forces, to 0.03 eV/Å unless a doubt says otherwise, by our optimiser, in which a learned potential only chooses the next point. Each energy is then a single point with a search for lower electronic states, magnetic ones included. The values in optB88-vdW, rev-vdW-DF2 and RPBE are such single points on r²SCAN+rVV10's structures, and not those methods' own minima or saddles. RPBE has no dispersion term, so can put a state that dispersion binds, as it does a large adsorbed molecule, far too high.", "search_for_poses": "Poses of the whole molecule were proposed by the learned potential PET-MAD-S 1.6.0 and another learned potential, from 240 starts and by brief heating. DFT relaxed 5 of the lowest. The bound state is the lowest that stayed whole, of those and of the reactions' own starts, and a lower one may exist.", "search_for_reactions": "The sorts of reaction were chosen by rule, from the molecule's groups and the face's sites. Each was searched with the potential PET-MAD (PET-MAD-S 1.6, learned from r²SCAN without spin), with D3(BJ) added, from many docked starts at a few sites of each kind and from the lowest poses, by climbing from half-made bonds and by driving them. DFT followed the likeliest paths of the likeliest sorts, going by their tops and by how firmly their products are held. A product is its own path's, and a lower one may lie at another site. A saddle has a negative curvature in DFT, and was followed down on both sides. No barrier was searched for between the gas, the bound state and a path's own start. A lower path, or another reaction altogether, may exist.", "warnings": "The optimiser's points go through the program's interface for dynamics, which can warn of a trajectory's energy whenever the search jumps to an unrelated structure. A real change of electronic state at a given structure shows against its single point, and is then listed as a doubt.", "states": "All of these are r²SCAN+rVV10's, unless a key names another method. An atom's number is its place in the cell, and a bonded neighbour is any atom within about 1.3 times the sum of the covalent radii, which at a saddle can be a mere contact. Energies count from the surface before the step, with any arriving gas far away. An imaginary wavenumber is from DFT's curvature along a direction that the optimiser's model gave, so its size is a lower limit. Where a molecule has no bound empty level, its LUMO is a state of its box. A d band's centre is taken from 10 eV below the Fermi level to 5 eV above. The dipole is the whole cell's, and is positive where its positive end is on top. Positions are those of the molecule and the atoms that hold it, with the vacuum along +z."}, "known_errors": ["This method's transition states missed our check against measurements: r²SCAN+rVV10 put 18 of 19, mostly of small molecules on silicon and metals, lower against the gas than experiments do, and was off by 0.38 eV on average (76% of their mean size, or 3.7 decades in a rate at 250 °C), and rev-vdW-DF2 by 0.30 eV (59%). A second check judged r²SCAN+rVV10's mean errors by pass marks that we fixed beforehand. Its measurements are mostly of small molecules, and its desorptions mostly of weakly bound ones, near 200 K. The 55 free-energy barriers to desorption from metals were 22% off, mostly too high, which passes, but is no better than guessing one value for all (rev-vdW-DF2 was 30% off, mostly too low, and misses). Without Au and Ag r²SCAN+rVV10's error is 32%, which would miss. The 31 on bare oxides and graphite were 18% off, which passes (rev-vdW-DF2 was 29% off, and misses). The 20 prefactors of desorption were 1.5 decades off, mostly too high, which only just passes, but is no better than guessing one value for all. The 16 free-energy barriers to a first reaction on metals were 26% off, mostly too low, which misses (rev-vdW-DF2 was 26% off, mostly too low, and misses). The 14 free-energy barriers to a layer's decomposition on metals were 51% off, mostly too high, which misses, and is no better than guessing one value for all (rev-vdW-DF2 was 50% off, and misses). The worst was four times too high, in a perfect layer that left its fragments no free site, and 3 more layers gave no value. The 10 chances that a precursor reacts at a collision were 4.2 decades off, too high in 8, which misses, and is no better than guessing one value for all (rev-vdW-DF2 was 4.0 decades off, too high in 8, and misses). About half of those references are our estimates from the dose that saturates a face, whereas the calculation is for its best site. The 12 chances that H₂ or CH₄ reacts at a collision with a metal were 1.6 decades off, too high in 12, which passes (rev-vdW-DF2 was 1.0 decades off, too high in 10, and passes). The 43 full layers' densities were 27% off, which misses. On metals the outcome was right for 42 of 43 molecules that react on heating, and 18 of 27 that leave whole, which misses. Another 5 of its slowest cases hadn't ended. No rate was checked for a precursor of Mo, Ru or Hf, on a native oxide, or for any precursor on a layer.", "In r²SCAN+rVV10, 39 bound states moved by 0.02 eV on average (1% of the binding), and by 0.2 eV at most. The tops of 34 fastest reactions moved by 0.11 eV (11% of the barrier): four were lower by 0.1 to 0.5 eV, and three were higher, the worst by 0.8 and 1.2 eV. Once a slower reaction's top fell by 0.5 eV, which made it the fastest. Both searches share their potentials and their rules for sites, so they can miss the same path.", "Outside the rates, energies are electronic ones, extrapolated to no smearing, with no zero-point, thermal or entropy terms and no spin–orbit coupling. They hold for this slab and coverage, and the slab's size wasn't varied for this case.", "The face is one ideal slab, without steps, defects or impurities other than any that its description names, and it carries one such molecule in each cell.", "These are calculated steps on ideal slabs, and no forecast of whether or where a film grows, even where the methods agree. A rule that we built on such steps called 22 of 50 published cases of selective deposition rightly (44%), where always saying “no selectivity” gets 25."], "binding": {"value": {"quantity": "adsorption energy, which is negative where it binds. With its sign turned it's the barrier to desorption, if none lies in the way of adsorption", "eV": {"r²SCAN+rVV10": -1.75, "optB88-vdW": -1.37, "rev-vdW-DF2": -1.38, "RPBE": -0.57}, "agreement": "The slab's 3 methods with dispersion agree on the sign, and span 0.38 eV, or 22% of r²SCAN+rVV10's value. RPBE, without dispersion, has the same sign as r²SCAN+rVV10."}, "relaxed_poses_above_the_lowest_in_r²SCAN+rVV10_eV": "0.00, 0.00, 0.00, 0.01, 0.01. These are the relaxations' own energies, before any search for a lower magnetic state.", "held_by": "3 bonds between its Al and the face's Cu and 1 bond between its H and the face's Cu", "shortest_distances_Å": {"its Al to the face's Cu": 2.5, "its H to the face's Cu": 1.59}, "its_most_stretched_bond": "Al–H, by 15%", "states": {"the surface alone": {"bonded_neighbours_Å": {"Cu53": "9 Cu at 2.50 to 2.52"}, "bader_charges_e": {"Cu53": -0.03}, "work_function_eV": 4.93, "d_band_centres_from_the_fermi_level_eV": {"Cu53": -2.64}, "dipole_e_Å": 0.0}, "the free molecule": {"bonded_neighbours_Å": {"Al65": "H66 1.59, C67 1.95, C71 1.95", "H66": "Al65 1.59"}, "bader_charges_e": {"Al65": 2.32, "H66": -0.77}, "homo_lumo_gap_eV": {"r²SCAN+rVV10": 5.52}}, "the bound molecule": {"bonded_neighbours_Å": {"Cu53": "H66 1.59, Al65 2.50, 9 Cu at 2.51 to 2.56", "Al65": "H66 1.83, C71 1.97, C67 1.97, Cu53 2.50, Cu54 2.65, Cu58 2.65", "H66": "Cu53 1.59, Al65 1.83"}, "bader_charges_e": {"Cu53": -0.08, "Al65": 2.23, "H66": -0.52, "sum over the atoms from the gas": 0.22}, "work_function_eV": 4.73, "dipole_e_Å": 0.1}}, "vibrations": {"method": "r²SCAN+rVV10, harmonic, with imaginary wavenumbers written as negative", "moving_atoms": "C2H7Al", "zero_point_energy_less_the_reactants_eV": 0.01, "wavenumbers_per_cm": [3082, 3081, 3062, 3061, 2981, 2981, 1465, 1433, 1422, 1422, 1416, 1190, 1182, 928, 714, 664, 616, 606, 560, 555, 390, 210, 158, 143, 97, 85, 81, 57, 56, 23]}, "positions_Å": "Cu53 2.51 5.79 12.22; Cu54 1.26 8.03 12.14; Cu58 3.76 8.02 12.14; Al65 2.50 7.16 14.31; H66 2.52 5.41 13.76; C67 0.80 7.50 15.26; H68 -0.08 7.04 14.81; H69 0.60 8.58 15.34; H70 0.91 7.11 16.28; C71 4.18 7.55 15.27; H72 4.10 7.10 16.26; H73 5.08 7.15 14.80; H74 4.32 8.63 15.40"}, "reactions": [{"sort": "scission of its Al–H bond", "equation": "AlHMe₂ → AlMe₂* + H*", "reacting_bonds": {"where_the_path's_search_began": "with the molecule's Al brought to a Cu atom bonded to nine Cu, and its H to a Cu atom bonded to nine Cu", "bonds_to_break": ["Al65–H66"], "pairs_that_the_search_drew_together": ["Al65–Cu60", "H66–Cu59"]}, "outcome": "No barrier was found along this path. DFT followed it downhill to the reacted state. It starts 0.34 eV below the reactants apart, with the gas's nearest atom 2.9 Å from one of the surface's.", "values": [{"quantity": "reaction energy with all the products on the surface, from the reactants apart", "eV": {"r²SCAN+rVV10": -1.87, "optB88-vdW": -1.44, "rev-vdW-DF2": -1.48, "RPBE": -0.7}, "agreement": "The slab's 3 methods with dispersion agree on the sign, and span 0.43 eV, or 23% of r²SCAN+rVV10's value. RPBE, without dispersion, has the same sign as r²SCAN+rVV10."}], "states": [{"state": "the path's start", "is": "no minimum, but the point from which DFT's free relaxation began, as the potential's search placed it", "energy_eV": -0.34, "lengths_Å": {"Al65–H66": 1.61, "Al65–Cu60": 4.01, "H66–Cu59": 2.86}}, {"state": "the path's end", "is": "a minimum", "energy_eV": -1.87, "lengths_Å": {"Al65–H66": 2.88, "Al65–Cu60": 2.68, "H66–Cu59": 1.71}, "bonded_neighbours_Å": {"Cu59": "H66 1.71, 9 Cu at 2.50 to 2.57, Al65 2.57", "Cu60": "9 Cu at 2.50 to 2.56, Al65 2.68", "Al65": "C67 1.96, C71 1.97, Cu55 2.51, Cu59 2.57, Cu60 2.68", "H66": "Cu59 1.71, Cu63 1.74, Cu64 1.77"}, "bader_charges_e": {"Cu59": -0.14, "Cu60": -0.04, "Al65": 2.11, "H66": -0.3, "sum over the atoms from the gas": 0.32}, "work_function_eV": 4.66, "dipole_e_Å": 0.14, "other_bonds_since_the_reactants": "Cu55–Al65, Cu59–Al65, Cu63–H66 and Cu64–H66 formed"}], "positions_Å": {"the path's end": "Cu55 5.02 1.46 12.12; Cu59 7.55 1.48 12.20; Cu60 6.25 3.64 12.17; Cu63 10.06 1.46 12.18; Cu64 8.81 3.63 12.19; Al65 6.15 2.01 14.29; H66 8.79 2.15 13.15; C67 6.15 0.43 15.45; H68 6.31 -0.52 14.94; H69 5.18 0.36 15.96; H70 6.92 0.53 16.23; C71 6.14 3.74 15.24; H72 6.82 3.67 16.10; H73 6.41 4.63 14.68; H74 5.13 3.90 15.64"}}, {"sort": "scission of its Al–Me bond", "equation": "AlHMe₂ → AlHMe* + Me*", "reacting_bonds": {"where_the_path's_search_began": "with the molecule's Al brought to a Cu atom bonded to nine Cu, and its C to a Cu atom bonded to nine Cu", "bonds_to_break": ["Al65–C71"], "pairs_that_the_search_drew_together": ["Al65–Cu60", "C71–Cu59"]}, "outcome": "One saddle was found on the path.", "values": [{"quantity": "barrier, from the bound molecule to the highest saddle", "eV": {"r²SCAN+rVV10": 0.42, "optB88-vdW": 0.63, "rev-vdW-DF2": 0.53, "RPBE": 0.7}, "agreement": "The slab's 3 methods with dispersion span 0.21 eV, or 50% of r²SCAN+rVV10's value."}, {"quantity": "energy of the highest saddle, from the reactants apart", "eV": {"r²SCAN+rVV10": -1.32, "optB88-vdW": -0.74, "rev-vdW-DF2": -0.85, "RPBE": 0.13}, "agreement": "The slab's 3 methods with dispersion agree on the sign, and span 0.58 eV, or 44% of r²SCAN+rVV10's value. RPBE, without dispersion, has the opposite sign to r²SCAN+rVV10."}, {"quantity": "reaction energy with all the products on the surface, from the reactants apart", "eV": {"r²SCAN+rVV10": -1.53, "optB88-vdW": -0.9, "rev-vdW-DF2": -1.02, "RPBE": -0.03}, "agreement": "The slab's 3 methods with dispersion agree on the sign, and span 0.63 eV, or 41% of r²SCAN+rVV10's value."}], "states": [{"state": "the saddle", "is": "a saddle", "energy_eV": -1.32, "lengths_Å": {"Al65–C71": 2.89, "Al65–Cu60": 2.39, "C71–Cu59": 2.09}, "imaginary_wavenumber_per_cm": 64, "bonded_neighbours_Å": {"Cu59": "C71 2.09, 9 Cu at 2.46 to 2.63, Al65 2.55", "Cu60": "H66 1.61, Al65 2.39, 9 Cu at 2.48 to 2.64", "Al65": "H66 1.79, C67 1.94, Cu55 2.35, Cu60 2.39, Cu59 2.55", "C71": "H74 1.09, H73 1.10, H72 1.11, Cu59 2.09, Cu63 2.28"}, "bader_charges_e": {"Cu59": -0.02, "Cu60": -0.07, "Al65": 2.06, "C71": -0.38, "sum over the atoms from the gas": 0.41}, "work_function_eV": 4.32, "dipole_e_Å": 0.3, "other_bonds_since_the_reactants": "Cu55–Al65, Cu60–H66 and Cu63–C71 formed"}, {"state": "the path's end", "is": "a minimum", "energy_eV": -1.53, "lengths_Å": {"Al65–C71": 4.07, "Al65–Cu60": 2.41, "C71–Cu59": 2.25}, "bonded_neighbours_Å": {"Cu59": "C71 2.25, 9 Cu at 2.50 to 2.58", "Cu60": "H66 1.61, Al65 2.41, 9 Cu at 2.50 to 2.60", "Al65": "H66 1.80, C67 1.94, Cu56 2.41, Cu60 2.41, Cu55 2.43", "C71": "H72 1.10, H73 1.10, H74 1.10, Cu63 2.15, Cu64 2.23, Cu59 2.25"}, "bader_charges_e": {"Cu59": 0.13, "Cu60": -0.04, "Al65": 2.03, "C71": -0.41, "sum over the atoms from the gas": 0.39}, "work_function_eV": 4.33, "dipole_e_Å": 0.3, "other_bonds_since_the_reactants": "Cu55–Al65, Cu56–Al65, Cu60–H66, Cu63–C71 and Cu64–C71 formed"}]}], "other_sorts_that_were_searched": [{"sort": "scission of one of its C–H bonds", "equation": "AlHMe₂ → C₂H₆Al* + H*, by C–H scission", "outcome": "The potential ranked it behind those above, so DFT didn't follow it."}], "rates": {"about": "Rates are by transition-state theory, from each named method's energies on r²SCAN+rVV10's structures, with a value for each temperature. The spread is the range of the methods' logarithms. rev-vdW-DF2 and optB88-vdW are close kin, so their agreement shows little. Gases are ideal, with their translation, rigid rotation, symmetry number and spin. Calculated vibrations are r²SCAN+rVV10's harmonic ones, of the whole molecule and of the surface's light atoms that it engages. A small imaginary one counts as real, and any under 50 cm⁻¹ is raised to that. Estimated vibrations come from a rule of ours, which turns a gas's rigid motions into soft vibrations and is fitted to calculated ones, so their prefactors are only typical ones. On 919 calculated states, most of them outside that fit, it misses the free energy's thermal part by 12% on average (about 13-fold in a rate at 280 °C), and by far more with bulky ligands, so it's shifted to match a like calculated state where there is one. Every site is taken to cover 0.2 nm², to match the calculated one, to ignore its neighbours and to trap each molecule that strikes it while it's empty. Desorption follows from that by detailed balance. “At once” marks a constant over kT/h, about 10¹³ s⁻¹, where this theory fails and no spread is given. A reaction's rate is how fast an unreacted site is converted for good, if that were its only reaction. A product can fall back until its by-product leaves, or until a further step uses it up, which is assumed to take a second. Only the time that a site spends unreacted is counted, so a rate can exceed that step's. A reaction with no barrier, whose product lies below the bound molecule, is taken straight from the gas, with no wait as that molecule, so its rate is an upper limit. An H atom that splits off an arriving molecule on a metal is assumed not to return. The rate includes the wait for a molecule, so it can't exceed the collisions, and methods that all reach that limit may still differ on the barrier. Tunnelling, other conformers and a weakly bound molecule's free gliding are left out, so the spread isn't the whole error. These are single steps on an ideal face, and not rates of growth.", "celsius": [150, 250, 350, 450], "gas_pressure_Pa": 10, "log10_collisions_with_a_site_per_second": [4.5, 4.5, 4.4, 4.4], "the_whole_molecule": {"vibrations": "calculated", "entropy_of_adsorption_J_per_mol_K_at_250_C_and_1_bar": -161, "desorption": {"log10_prefactor_per_second_at_250_C": 16.7, "arrhenius_activation_energy_eV_at_250_C": {"r²SCAN+rVV10": 1.66, "rev-vdW-DF2": 1.3, "optB88-vdW": 1.29}, "log10_rate_constant_per_second": {"r²SCAN+rVV10": [-3.2, 0.7, 3.2, 5.0], "rev-vdW-DF2": [1.2, 4.2, 6.2, 7.6], "optB88-vdW": [1.3, 4.2, 6.2, 7.6], "spread": [4.5, 3.5, 3.0, 2.6]}}, "log10_share_of_sites_taken_if_it_did_not_react": {"r²SCAN+rVV10": [0.0, 0.0, 0.0, -0.7], "rev-vdW-DF2": [0.0, -0.2, -1.7, -3.2], "optB88-vdW": [0.0, -0.2, -1.8, -3.2], "spread": [0.0, 0.2, 1.8, 2.5]}}, "reactions": [{"equation": "AlHMe₂ → AlMe₂* + H*", "note": "No barrier was found on the path to its product. By r²SCAN+rVV10 at 350 °C its H could return within a second, so its rate holds only if that H is carried off.", "vibrations": "calculated", "log10_chance_that_a_colliding_molecule_reacts_before_it_leaves": {"r²SCAN+rVV10": [0.0, 0.0, 0.0, 0.0], "rev-vdW-DF2": [0.0, 0.0, 0.0, 0.0], "optB88-vdW": [0.0, 0.0, 0.0, 0.0], "spread": [0.0, 0.0, 0.0, 0.0]}, "log10_rate_per_site_per_second_if_it_were_the_only_reaction": {"r²SCAN+rVV10": [4.5, 4.5, 4.4, 4.4], "rev-vdW-DF2": [4.5, 4.5, 4.4, 4.4], "optB88-vdW": [4.5, 4.5, 4.4, 4.4], "spread": [0.0, 0.0, 0.0, 0.0]}}, {"equation": "AlHMe₂ → AlHMe* + Me*", "note": "By r²SCAN+rVV10 at 150 °C its product mostly falls back, so its rate rests on the assumed further step, and would be higher if that is quicker, as when its parts move apart on the metal or one of them desorbs.", "vibrations": "calculated and estimated", "over_its_transition_state_from_the_bound_molecule": {"log10_prefactor_per_second_at_250_C": 13.6, "log10_rate_constant_per_second": {"r²SCAN+rVV10": [8.2, 9.2, 9.9, 10.4], "rev-vdW-DF2": [6.9, 8.2, 9.1, 9.7], "optB88-vdW": [5.7, 7.2, 8.3, 9.0], "spread": [2.5, 2.0, 1.6, 1.4]}}, "log10_rate_per_site_per_second_if_it_were_the_only_reaction": {"r²SCAN+rVV10": [-2.0, -1.6, -1.3, -1.7], "rev-vdW-DF2": [-3.7, -3.1, -4.2, -5.2], "optB88-vdW": [-5.1, -4.3, -5.1, -6.1], "spread": [3.1, 2.7, 3.8, 4.4]}}]}, "run_times": ["placing of the adsorbate's starts, by geometry alone: 4 s on 4 vCPUs (Intel Xeon).", "relaxations with a learned potential, and not DFT, 2 runs (74 atoms): 1 to 31 s each on one shared H100.", "anneals by molecular dynamics, and relaxations with a learned potential, and not DFT, 3 runs (74 atoms): 30 to 68 s each on one shared H100.", "search for poses with the learned potential PET-MAD-S 1.6.0 and D3 (74 atoms): 1,150 s on 16 vCPUs (AMD EPYC).", "r²SCAN+rVV10 relaxation, with the learned potential PET-MAD choosing the steps, 8 runs (64 to 74 atoms): 83 to 668 s each on 16 vCPUs (AMD EPYC, Intel Xeon).", "r²SCAN+rVV10 single point, with a search for lower electronic states, 9 runs (64 to 74 atoms): 494 to 2,875 s each on 16 vCPUs (AMD EPYC, Intel Xeon).", "r²SCAN+rVV10 relaxation of a molecule in the DFT code, with the learned potential PET-MAD choosing the steps (10 atoms): 53 s on 8 vCPUs (Intel Xeon).", "r²SCAN+rVV10 single point of a molecule in the DFT code, with a search for lower electronic states (10 atoms): 37 s on 8 vCPUs (Intel Xeon).", "search for the step's paths with the learned potential PET-MAD and D3(BJ), 3 runs (74 atoms): 1,007 to 3,140 s each on 16 vCPUs (AMD EPYC, Intel Xeon).", "r²SCAN+rVV10 search for saddles and their ends in the DFT code, with the learned potential PET-MAD choosing the steps, 2 runs (74 atoms): 858 to 9,140 s each on 32 vCPUs (Intel Xeon).", "rev-vdW-DF2 single point of a molecule in the DFT code, with a search for lower electronic states (10 atoms): 30 s on 8 vCPUs (AMD EPYC).", "optB88-vdW single point of a molecule in the DFT code, with a search for lower electronic states (10 atoms): 28 s on 8 vCPUs (AMD EPYC).", "RPBE single point of a molecule in the DFT code, with a search for lower electronic states (10 atoms): 18 s on 8 vCPUs (AMD EPYC).", "rev-vdW-DF2 single point, with a search for lower electronic states, 3 runs (64 to 74 atoms): 218 to 1,001 s each on 16 vCPUs (AMD EPYC, Intel Xeon).", "optB88-vdW single point, with a search for lower electronic states, 3 runs (64 to 74 atoms): 267 to 1,299 s each on 16 vCPUs (AMD EPYC, Intel Xeon).", "RPBE single point, with a search for lower electronic states, 3 runs (64 to 74 atoms): 198 to 617 s each on 16 vCPUs (AMD EPYC, Intel Xeon).", "rev-vdW-DF2 single points on 3 structures in the DFT code, with a search for lower electronic states (74 atoms): 1,260 s on 16 vCPUs (AMD EPYC).", "optB88-vdW single points on 3 structures in the DFT code, with a search for lower electronic states (74 atoms): 3,692 s on 16 vCPUs (Intel Xeon).", "RPBE single points on 3 structures in the DFT code, with a search for lower electronic states (74 atoms): 1,179 s on 16 vCPUs (AMD EPYC).", "r²SCAN+rVV10 force constants by finite differences in the DFT code, 2 runs (74 atoms): 2,918 to 3,701 s each on 16 vCPUs (AMD EPYC, Intel Xeon).", "r²SCAN+rVV10 force constants by finite differences in the DFT code (10 atoms): 370 s on 8 vCPUs (Intel Xeon)."]}